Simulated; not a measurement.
{"formula": "BiAsO4", "space_group": "P2_1/c", "property": "elastic stiffness", "method": {"name": "r²SCAN, from the stresses under strains of about 1% with the atoms relaxed, at 0 K", "program": "dft", "known_error": "In our tests of r²SCAN on semiconductors and insulators without moments, the bulk modulus was typically 6% from the measured one (167 crystals), and the shear modulus 4%, mostly too high (57)."}, "notes": ["The constants are the independent ones, in Voigt's notation, with x along a and y in the plane of a and b.", "The first three moduli are a polycrystal's, as Hill's means of Reuss's and Voigt's bounds, and they give the sound speeds and the Debye temperature. The hydrostatic bulk modulus is a single crystal's, in the limit of zero pressure. The minimum conductivity is Cahill's estimate of what vibrations alone would carry in the same solid fully disordered, at high temperature, and isn't the crystal's.", "An elastically stable crystal can still have unstable vibrations.", "The values leave out spin–orbit coupling.", "The remaining notes are on the crystal's structure and ground state.", "With spin–orbit coupling a gap in r²SCAN is usually too narrow, so it needn't be nearer the real one than the gap without."], "values": {"bulk_modulus_GPa": 87.2, "shear_modulus_GPa": 41.8, "young_modulus_GPa": 108, "poisson_ratio": 0.29, "elastically_stable": true, "elastic_constants_GPa": {"C11": 207, "C12": 54.4, "C13": 56.0, "C22": 107, "C23": 64.6, "C33": 157, "C44": 46.8, "C55": 35.7, "C66": 39.5, "C15": -1.5, "C25": -12.7, "C35": -11.1, "C46": -9.3}, "density_g_per_cm3": 7.14, "hydrostatic_bulk_modulus_GPa": 83.0, "bulk_modulus_bounds_GPa": [83.0, 91.3], "shear_modulus_bounds_GPa": [39.5, 44.2], "universal_anisotropy_index": 0.7, "bulk_over_shear_modulus": 2.08, "young_moduli_along_x_y_z_GPa": [174, 73.3, 115], "linear_compressibilities_along_x_y_z_per_TPa": [2.26, 6.77, 3.01], "longitudinal_sound_speed_km_per_s": 4.47, "transverse_sound_speed_km_per_s": 2.42, "mean_sound_speed_km_per_s": 2.7, "debye_temperature_K": 338, "minimum_lattice_thermal_conductivity_W_per_m_K": 0.91}, "measured": ["Measured: density 6.86 g/cm³ (rooseveltite, monazite type).", "Measured: density 7.01 g/cm³ (rooseveltite).", "Measured: density 7.14 g/cm³ (monoclinic, 298 K)."], "structure": {"cell": {"a": 6.744, "b": 7.206, "c": 8.301, "beta": 126.66}, "sites": [["Bi", "4e", 0.1971, 0.1323, 0.2824], ["As", "4e", 0.3137, 0.6636, 0.202], ["O", "4e", 0.1347, 0.6433, 0.6124], ["O", "4e", 0.1629, 0.5035, 0.2372], ["O", "4e", 0.3599, 0.6018, 0.0267], ["O", "4e", 0.3878, 0.2076, 0.1084]], "relaxed_in": "r²SCAN", "starting_structure": "a measured one from the Crystallography Open Database"}, "ground_state": {"method": "r²SCAN", "program": "dft", "energy_above_hull_meV_per_atom": 0, "magnetic_order": "none"}, "notes_on_the_results": {"notes": ["The remaining notes are on the crystal's structure and ground state.", "Without spin–orbit coupling, a wide gap in r²SCAN of an oxide of Bi is typically within about 10% of the measured edge of absorption."]}, "run_times": {"this_property": ["r²SCAN relaxation in a fixed cell for the elastic constants, 9 runs (24 atoms, 60 k-points): from 19 s (5 steps) to 42 s (7 steps) on 16 vCPUs (AMD EPYC), summing to 4.0 min."]}}